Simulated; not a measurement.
{"formula": "Sc2InIO8", "space_group": "Cmmm", "property": "relaxed structure and formation energy", "method": {"name": "r²SCAN", "program": "dft", "known_error": "On oxides and halides in our tests, it missed measured formation enthalpies by 0.07 eV per atom and volumes by 1% on average. Its competing phases and elements may have used any of our builds. Put on one zero, their energies agreed within 0.13 meV per atom in nine of ten, but about one magnetic run in fifty ended in another state."}, "notes": ["A learned potential took the relaxation's first steps, and DFT finished it. No distortion of lower symmetry was looked for, except any that an order of spins or orbitals brings, so the crystal may be unstable against one.", "The values with spin–orbit coupling rest on a further run, with no atom moved. All the others leave it out.", "The hull is built from a list of measured and predicted phases of these elements, in the same method. Most of those were relaxed by a learned potential and then loosely by DFT, which in a few left the potential's cell as it was.", "In our tests the cohesive energies of 22 transition metals missed by 0.4 eV per atom on average, and a compound carries its elements' errors in proportion.", "A label such as O1 counts that element's sites, in the structure's order.", "Our list of phases has no other structure of this formula, so none was compared.", "The gap of an oxide of Zn, Cd, In or tetravalent Sn in r²SCAN is often half the real one."], "values": {"formation_energy_eV_per_atom": -2.113, "energy_above_hull_meV_per_atom": 0, "cohesive_energy_eV_per_atom": 4.98, "band_gap_eV": 2.29, "gap_is_direct": true, "least_direct_gap_eV": 2.29, "density_g_per_cm3": 5.25, "volume_Å3_per_atom": 12.12, "magnetic_order": "none", "formation_energy_with_spin_orbit_eV_per_atom": -2.105, "band_gap_with_spin_orbit_eV": 2.3, "least_direct_gap_with_spin_orbit_eV": 2.3, "dimensions_of_bonding": 3, "is_polar": false, "nearest_neighbours_Å": {"I–O": 1.88, "Sc–O": 2.01, "In–O": 2.05}, "neighbours": {"Sc": "6 O (2 at 2.01, 2 at 2.14 and 2 at 2.19 Å) [ScO₆ octahedron, angles 78 to 100°]", "In": "6 O (2 at 2.05 and 4 at 2.24 Å) [InO₆ octahedron, angles 70 to 110°]", "I": "6 O (2 at 1.88 and 4 at 1.89 Å) [IO₆ octahedron, angles 86 to 94°]", "O1": "2 Sc at 2.01 Å and 1 In at 2.05 Å", "O2": "1 I at 1.88 Å and 2 Sc at 2.19 Å", "O3": "1 I at 1.89 Å, 1 Sc at 2.14 Å and 1 In at 2.24 Å"}, "shortest_distances_of_other_pairs_Å": {"Sc–Sc": 3.13, "Sc–In": 3.66}, "lowest_mixture_of_other_formulas": [{"formula": "Sc(IO3)3", "space_group": "R-3", "share_of_atoms": 0.361, "formation_energy_eV_per_atom": -1.002, "structure_is_from": "the Materials Project"}, {"formula": "Sc2O3", "space_group": "Ia-3", "share_of_atoms": 0.347, "formation_energy_eV_per_atom": -3.857, "structure_is_from": "the Materials Project"}, {"formula": "In2O3", "space_group": "Ia-3", "share_of_atoms": 0.208, "formation_energy_eV_per_atom": -1.851, "structure_is_from": "the Materials Project"}, {"formula": "O2", "space_group": "C2/m", "share_of_atoms": 0.083, "formation_energy_eV_per_atom": -0.028, "structure_is_from": "the Materials Project"}], "energy_above_that_mixture_meV_per_atom": -24}, "structure": {"cell": {"a": 6.625, "b": 6.818, "c": 6.439}, "sites": [["Sc", "4k", 0, 0, 0.2432], ["In", "2b", 0.5, 0, 0], ["I", "2c", 0.5, 0, 0.5], ["O", "4g", 0.1912, 0, 0], ["O", "4h", 0.2168, 0, 0.5], ["O", "8n", 0, 0.3119, 0.2854]], "relaxed_in": "r²SCAN", "before_relaxation": {"source": "a calculated one from the Alexandria database", "space_group": "Cmmm", "cell": {"a": 6.694, "b": 6.906, "c": 6.501}, "sites": [["Sc", "4k", 0, 0, 0.243], ["In", "2b", 0.5, 0, 0], ["I", "2c", 0.5, 0, 0.5], ["O", "4g", 0.19, 0, 0], ["O", "4h", 0.2159, 0, 0.5], ["O", "8n", 0, 0.3117, 0.2845]]}}, "notes_on_the_results": {"notes": ["Through its 6 O, Sc shares edges with 2 Sc, and corners with 4 In and 4 I. Through its 6 O, In shares edges with 2 I, and corners with 8 Sc. Through its 6 O, I shares edges with 2 In, and corners with 8 Sc.", "The formation energy is relative to hcp Sc (ferromagnetic in r²SCAN, unlike the real metal; the moments lower that metal by about 40 meV per Sc atom), tetragonal In, solid I₂ and O₂ molecules.", "The relaxed crystal is itself among the listed phases, one from Alexandria.", "No moments survive from a start with parallel spins.", "The band gap is direct, at Γ."]}, "run_times": {"relaxation_and_ground_state": ["The learned potential PET-MAD, first guess at the structure, which DFT may not use (12 atoms): 10 s on 4 vCPUs (Intel Xeon).", "r²SCAN single point, 3 runs (12 atoms): from 4 s (36 k-points) to 24 s (256 k-points) on 4 vCPUs, summing to 37 s.", "r²SCAN relaxation (12 atoms, 72 k-points, 6 steps): 21 s on 4 vCPUs (Intel Xeon).", "r²SCAN single point with band energies, 2 runs (12 atoms, 72 k-points): 5 s (bands at 4 k-points) and 24 s (bands at 100 k-points) on 4 vCPUs.", "r²SCAN+SOC single point with band energies (12 atoms, 36 k-points, bands at 11 k-points): 18 s on 4 vCPUs (Intel Xeon).", "Together these used 7.7 vCPU-minutes."]}}